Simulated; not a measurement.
{"series": "cyclo[C(CHC)CHCCHCHCH]* + O* → cyclo[C(CHC)CCCHCHCH]* + OH*, on the clean faces of conductors", "what_changes": "the face", "about": "These values are gathered from the members' own records, and the series may have further members that aren't given here. A pair of members is compared in the methods that have both. The methods disagree on it if two put it in opposite orders, each by more than any stated margin, and it's otherwise too close to tell if one is within that margin. Signs are counted likewise. A percentage is null where the mean size is within the margin. Agreement between methods doesn't show that they're right.", "quantities": [{"quantity": "the reaction's energy, in eV", "methods_and_checks": ["Plane-wave PAW DFT. rev-vdW-DF2 made the structures and vibrations, from starts that learned potentials proposed, and r²SCAN+rVV10, optB88-vdW and RPBE are single points on those structures. optB88-vdW is close kin to rev-vdW-DF2, so their agreement shows little, and RPBE has no dispersion, so it binds large fragments too weakly. A star marks what is adsorbed. Each fragment is alone in its cell on a clean face, where a film that grows is crowded and rough. Energies are electronic, with no zero-point energy unless they say so. Against 9 binding energies of H, O and small molecules on Ru, Rh and Ir, derived from measurements, the mean absolute error was 0.33 eV (29% of the mean size) in rev-vdW-DF2, 0.49 (43%) in r²SCAN+rVV10, 0.33 (29%) in optB88-vdW and 0.29 (25%) in RPBE. In rev-vdW-DF2, all of them were too strong. RPBE's error is mostly that of NH₃ and two alkanes, which it binds too weakly or not at all. In rev-vdW-DF2, 7 differences between them of over 0.2 eV (0.61 on average) were 25% off, and 100% had the right sign. So rev-vdW-DF2 missed our pass mark (0.2 eV and 25%, with differences under 50% off and 85% right in sign). Trends between faces are barely tested. No measured case had a halogen, a precursor or a large ligand, or was on Mo or a compound."], "members": [{"member": "Ru(0001)", "rev-vdW-DF2": 0.95, "r²SCAN+rVV10": 1.05, "optB88-vdW": 0.81, "RPBE": 0.46}, {"member": "Ru(10-11)", "rev-vdW-DF2": 0.41, "r²SCAN+rVV10": 0.35, "optB88-vdW": 0.4, "RPBE": 0.43}], "agreement": {"margin": 0.05, "all methods but RPBE": {"on_each_member's_sign": {"agree": 2, "disagree": 0}, "on_each_pair's_order": {"agree": 1, "disagree": 0}}, "all methods": {"on_each_member's_sign": {"agree": 2, "disagree": 0}, "on_each_pair's_order": {"agree": 0, "disagree": 0, "too_close_to_tell": 1}}, "r²SCAN+rVV10 against rev-vdW-DF2": {"on_each_member's_sign": {"agree": 2, "disagree": 0}, "on_each_pair's_order": {"agree": 1, "disagree": 0}, "mean_difference": 0.02, "mean_absolute_difference_as_percent_of_the_mean_size": 11.8, "mean_absolute_difference_in_changes_between_members_as_percent_of_their_mean_size": 29.6}, "optB88-vdW against rev-vdW-DF2": {"on_each_member's_sign": {"agree": 2, "disagree": 0}, "on_each_pair's_order": {"agree": 1, "disagree": 0}, "mean_difference": -0.075, "mean_absolute_difference_as_percent_of_the_mean_size": 11.0, "mean_absolute_difference_in_changes_between_members_as_percent_of_their_mean_size": 24.1}, "RPBE against rev-vdW-DF2": {"on_each_member's_sign": {"agree": 2, "disagree": 0}, "on_each_pair's_order": {"agree": 0, "disagree": 0, "too_close_to_tell": 1}, "mean_difference": -0.235, "mean_absolute_difference_as_percent_of_the_mean_size": 37.5, "mean_absolute_difference_in_changes_between_members_as_percent_of_their_mean_size": 94.4}}}, {"quantity": "the barrier, as the rise from the reactants to the highest of them, the top and the products, in eV", "methods_and_checks": ["Plane-wave PAW DFT. rev-vdW-DF2 made the structures and vibrations, from starts that learned potentials proposed, and r²SCAN+rVV10, optB88-vdW and RPBE are single points on those structures. optB88-vdW is close kin to rev-vdW-DF2, so their agreement shows little, and RPBE has no dispersion, so it binds large fragments too weakly. A star marks what is adsorbed. Each fragment is alone in its cell on a clean face, where a film that grows is crowded and rough. Energies are electronic, with no zero-point energy unless they say so. Against 15 barriers of small molecules on Ru, Rh, Ir and NiAl, derived from measurements (three are those of functionals that match molecular beams, one of them RPBE), the mean absolute error was 0.41 eV (46% of the mean size) in rev-vdW-DF2, 0.50 (55%) in r²SCAN+rVV10, 0.35 (39%) in optB88-vdW and 0.16 (18%) in RPBE. On average rev-vdW-DF2 put the 7 from the gas 0.56 eV (77%) too low, the 5 splittings on the surface 0.29 eV (31%) too low and the 3 recombinations 0.28 eV (22%) too high. In rev-vdW-DF2, 29 differences between them of over 0.2 eV (0.87 on average) were 58% off, and 86% had the right sign. So rev-vdW-DF2 missed our pass mark (0.2 eV and 25%, with differences under 50% off and 85% right in sign). RPBE met it. Trends between faces are barely tested. No measured case had a halogen, a precursor or a large ligand, or was on Mo or a silicide."], "members": [{"member": "Ru(0001)", "r²SCAN+rVV10": 2.32, "optB88-vdW": 2.07, "RPBE": 1.73}, {"member": "Ru(10-11)", "rev-vdW-DF2": 1.68, "r²SCAN+rVV10": 1.76, "optB88-vdW": 1.68, "RPBE": 1.71}]}]}